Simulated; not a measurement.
{"kind": "the pinning of a ferroelectric domain wall by a point defect", "material": "PbTiO₃", "phase": "the tetragonal perovskite (P4mm), whose non-polar parent is cubic", "condition": "a bulk crystal with a and b held at SrTiO₃'s measured lattice constant (doi:10.1007/s002690000103) and c relaxed, as in an epitaxial film", "wall": "180° wall on (110)", "defect": "Zr in place of Ti, neutral", "site": "at (0.5, 0.5, 0.5) of the non-polar parent's cell", "method": "Plane-wave PAW DFT at 0 K, with no applied field and no zero-point energy, in our DFT code, whose builds are named with the runs below. The main method is r²SCAN+rVV10, on whose forces the structures were relaxed. The periodic cell has 220 sites and two walls, and is 30 Å long. Its vectors are held at the clean cell's, midway through a step. The defect repeats every 9.9 Å along the wall, one to 91 Å², and every energy is for that area. One wall was put at 4 places, 2.8 Å apart. At each, the defect began on its own site, wherever the switching had carried that, and its diffusion wasn't searched. Deep in a domain the defect lies 9.7 Å or more from either wall. Each time DFT relaxed it, the learned potential PET-MAD then relaxed 11 shaken copies, and DFT tried the lowest other forms that it found, and those from the wall's other places, if any. A wall's stated distance leaves out any slide or lean of under a fifth of a step. At its lowest place, the host's moves and any empty site count from a clean cell whose wall lies only about there, which can shift them by 0.1 Å or more. A climbing elastic band joins each place to the next. It began on the clean wall's path, and on another too where PET-MAD found a lower one from other orders of the moving rows. The values in r²SCAN, PBEsol, LDA and HSE06 are single points on the main method's structures, which tend to agree better than separate relaxations would. In one test such points' barriers in the LDA and HSE06 changed by 15 mJ/m² with the cell's length, or about a fifth of a typical 180° wall's. Our DFT code's energies are on a shifted 2×2×1 k-mesh, at a cutoff of 540 eV (510 in HSE06). Its search for lower electronic states was on for each of those points, which were closed shells, without spin.", "numerical_checks": "For 55 cases in AlN, GaN and ZnO, a cell of 1.5 or 2 times the area, with longer columns, changed 54 bindings by 0.012 eV on average (7% of their mean size, and 0.15 eV at most, though some under 0.04 eV rose by half or more), and one by 0.22 eV, or 46% (GaN's N vacancy with a charge of +3, which took another form in the wider cell). But the barrier through the defect, less the clean wall's, fell in 46 of the 47 that have one, on average by about 100% of its mean size, and in nine enough to change its sign. For three defects in PbTiO₃, at 2.25 times the area, those two changes were 27% and 87%. For six at HfO₂'s Pbca wall, at twice the area, they were 7% and 104%, and for a charged vacancy the second changed sign. At another of HfO₂'s (010) walls three bindings fell by 8 to 38%, most for a charged vacancy that had held the wall partway through a step. So barriers, and such bindings, hold only for the cell that is named. Other walls of fluorites, and the niobates, hadn't been compared so. In 16 cases VASP's bindings on the same structures differed by 4% on average. Three times as many shaken copies changed none of 15 defects in AlN, HfO₂ and PbTiO₃ by over 1 meV, but shakes can miss a lower form altogether. Only fluorites can have had such starts, and the method says if they did. ", "series": ["The 180° wall on (110), in PbTiO₃, a bulk crystal with a and b held at SrTiO₃'s measured lattice constant (doi:10.1007/s002690000103) and c relaxed, as in an epitaxial film, with a defect at (0.5, 0.5, 0.5) of the non-polar parent's cell, in a supercell of 220 sites, changing the defect"], "lab_check": "No measured barrier or binding energy was found, nor any directly measured wall energy, so those are unchecked. The check on walls' widths was missed. In the main method PbTiO₃'s 90° wall has a width 2ξ of 3.5 Å, against 10 to 15 Å imaged at room temperature (65 to 77% less), and its energy of 70 mJ/m² is 40% above an estimate from those images (both as quoted in arXiv:cond-mat/0109257). Its 180° wall on SrTiO₃'s lattice goes from −90% to +90% in 1.4 cells, against 2 to 3 (arXiv:2209.01912). BaTiO₃'s 90° wall couldn't be compared, since its unstrained tetragonal phase is unstable at 0 K. PbTiO₃'s c/a is 1.086 in the main method and 1.167 in plain r²SCAN, against 1.064 at room temperature (2 and 10% more; doi:10.1107/S2052520616005114). Fe paired with an oxygen vacancy pins walls more than Nb does, as the hardening of PZT suggests (PMC5458888).", "frame": "The wall lies in the xy plane, with the domain A above it and B below, and a step moves it upwards, so that B grows. From the non-polar parent, A's cations are shifted against its anions towards +x, and B's towards −x, and at a 90° wall both towards +z as well. A row is a line of atoms along x.", "meanings": "The binding energy is how far the lowest of the wall's places lies below the defect deep in the domain that it prefers. It's about zero or negative for a defect that repels the wall. The highest climb is the largest rise from any place to a later one as the wall passes, where steps beyond those calculated are taken to have the clean barrier.", "binding_energy_eV": {"r²SCAN+rVV10": 0.088, "r²SCAN": 0.091, "PBEsol": 0.077, "LDA": 0.098, "HSE06": 0.105}, "energy_deep_in_B_less_that_deep_in_A_eV": {"r²SCAN+rVV10": 0.0, "r²SCAN": 0.0, "PBEsol": 0.0, "LDA": 0.0, "HSE06": 0.0}, "clean_wall's_barrier_eV": {"r²SCAN+rVV10": 0.339, "r²SCAN": 0.353, "PBEsol": 0.33, "LDA": 0.373, "HSE06": 0.432}, "barrier_of_the_step_through_the_defect_upwards_and_downwards_eV": {"r²SCAN+rVV10": [0.113, 0.113], "r²SCAN": [0.121, 0.121], "PBEsol": [0.117, 0.117], "LDA": [0.15, 0.151], "HSE06": [0.152, 0.153]}, "highest_climb_to_pass_the_defect_upwards_and_downwards_eV": {"r²SCAN+rVV10": [0.428, 0.428], "r²SCAN": [0.444, 0.444], "PBEsol": [0.407, 0.407], "LDA": [0.47, 0.471], "HSE06": [0.537, 0.537]}, "agreement": "The methods agree on the sign of the defect's binding energy to the wall, and span 27% of the largest value. The methods agree on the sign of the barrier of the step through the defect, as the mean of its two directions, less the clean wall's, and span 24% of the largest value. The methods agree on the sign of the highest climb to pass the defect, in the harder direction, less the clean wall's barrier, and span 27% of the largest value.", "as_the_wall_passes": {"states": ["defect deep in A", "wall 4.1 Å below the defect", "top of band 1", "wall 1.4 Å below the defect", "top of band 2", "wall 1.4 Å above the defect", "top of band 3", "wall 4.1 Å above the defect", "defect deep in B"], "energies_eV": {"r²SCAN+rVV10": [0.0, 0.004, 0.304, -0.088, 0.025, -0.088, 0.278, 0.004, 0.0], "r²SCAN": [0.0, 0.004, 0.315, -0.091, 0.03, -0.091, 0.289, 0.004, 0.0], "PBEsol": [0.0, 0.003, 0.297, -0.077, 0.04, -0.077, 0.27, 0.003, 0.0], "LDA": [0.0, -0.002, 0.326, -0.097, 0.053, -0.098, 0.289, -0.002, 0.0], "HSE06": [0.0, 0.004, 0.376, -0.104, 0.048, -0.105, 0.341, 0.003, 0.0]}}, "in_r²SCAN+rVV10": {"clean_wall_energy_mJ_per_m2": 163, "single_domain": {"lattice_Å": {"a": 3.905, "c": 4.133}, "tensile_stress_GPa": {"a": 1.4, "c": 0.0}, "change_of_polarisation_as_the_wall_passes_by_Berry_phases_µC_per_cm2": 180.6}, "deep_in_A": {"Zr in place of Ti": {"distances_to_the_nearest_counter_ions_Å": [1.96, 2.07, 2.07, 2.07, 2.07, 2.32], "Bader_charge": 2.63}, "furthest_move_of_a_host_atom": "O, by 0.16 Å"}, "deep_in_B": {"Zr in place of Ti": {"distances_to_the_nearest_counter_ions_Å": [1.96, 2.07, 2.07, 2.07, 2.07, 2.32], "Bader_charge": 2.63}, "furthest_move_of_a_host_atom": "O, by 0.16 Å"}, "at_the_lowest_of_the_wall's_places": {"Zr in place of Ti": {"distances_to_the_nearest_counter_ions_Å": [2.03, 2.03, 2.05, 2.08, 2.1, 2.25], "Bader_charge": 2.65}, "furthest_move_of_a_host_atom": "Pb, by 0.23 Å"}}, "from_the_last_filled_level_to_the_first_empty_one_on_the_k-mesh_deep_in_A_deep_in_B_and_at_the_lowest_place_eV": {"r²SCAN+rVV10": [2.19, 2.19, 2.21], "HSE06": [3.07, 3.07, 3.08], "with_the_walls_and_no_defect": {"r²SCAN+rVV10": 2.2, "HSE06": 3.07}}, "structure_in_r²SCAN+rVV10": {"about": "The atoms within 3.9 Å of the defect at the lowest of the wall's places, in Å from it.", "atoms": ["Zr 0.000 0.000 0.000", "O 2.025 -0.124 0.005", "O -0.030 1.325 -1.537", "O -0.247 1.390 1.481", "O -0.099 -1.556 -1.382", "O -0.273 -1.486 1.460", "O -2.249 -0.087 0.009", "Pb 1.721 0.084 -2.871", "Pb -1.855 0.004 2.858", "Pb -1.949 -2.816 0.077", "Pb 2.241 -2.696 0.030", "Pb -2.042 2.988 0.040", "Pb 2.316 -0.013 2.796", "Pb 2.206 2.898 0.037", "Pb -2.443 0.066 -2.844"]}, "run_times": ["r²SCAN+rVV10 relaxation of the unit cell in our DFT code, with starts or steps proposed by the learned potential PET-MAD, and its Berry phases, 2 runs (5 atoms): 31 to 37 s each on 8 vCPUs (AMD EPYC).", "r²SCAN+rVV10 relaxations and elastic bands of a clean wall in our DFT code, with starts or steps proposed by the learned potential PET-MAD (55 atoms): 868 s on 8 vCPUs (AMD EPYC).", "r²SCAN+rVV10 single points in our DFT code, with a search for lower electronic states (55 atoms): 294 s on 8 vCPUs (AMD EPYC).", "r²SCAN+rVV10 relaxations and elastic bands of the clean wall in the defect's cell, in our DFT code, with starts or steps proposed by the learned potential PET-MAD (220 atoms): 3,392 s on 32 vCPUs (AMD EPYC).", "r²SCAN+rVV10 relaxations of the defect with the wall at one place, in our DFT code, with starts or steps proposed by the learned potential PET-MAD, 6 runs (220 atoms): 406 to 2,412 s each on 16 vCPUs (AMD EPYC, Intel Xeon).", "r²SCAN+rVV10 relaxations in our DFT code, where the defect's forms at the wall's places differed, from each other's: 9 s on 16 vCPUs (AMD EPYC).", "r²SCAN+rVV10 elastic bands of one step of the wall, in our DFT code, with starts or steps proposed by the learned potential PET-MAD, 3 runs (220 atoms): 1,576 to 5,315 s each on 16 vCPUs (AMD EPYC, Intel Xeon).", "r²SCAN+rVV10 single points in our DFT code, with a search for lower electronic states, 2 runs (220 atoms): 1,422 to 2,554 s each on 16 vCPUs (AMD EPYC, Intel Xeon).", "r²SCAN single points in our DFT code, with a search for lower electronic states, 2 runs (220 atoms): 1,120 to 2,881 s each on 16 vCPUs (AMD EPYC, Intel Xeon).", "PBEsol single points in our DFT code, with a search for lower electronic states, 2 runs (220 atoms): 250 to 1,330 s each on 16 vCPUs (AMD EPYC, Intel Xeon).", "LDA single points in our DFT code, with a search for lower electronic states, 2 runs (220 atoms): 229 to 585 s each on 16 vCPUs (AMD EPYC, Intel Xeon).", "HSE06 single points in our DFT code, with a search for lower electronic states (220 atoms): 3,948 s on 32 vCPUs (AMD EPYC).", "HSE06 single points in our DFT code, with a search for lower electronic states (220 atoms): 274 s on one H100."]}